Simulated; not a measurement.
{"formula": "La3Al4Si2", "space_group": "C2/m", "property": "plasma frequency and Fermi velocity", "method": {"name": "r²SCAN", "program": "The DFT code and BoltzTraP2 26.3.1", "known_error": "In our tests on 28 metals, its plasma frequencies missed the measured ones by 13% in the median and were mostly too high, most of all in the magnets Fe and FeSn, at 1.7 and 2.6 times the measured."}, "notes": ["BoltzTraP2 interpolated the bands from 2023 irreducible k-points. The sums over the Fermi surface are at 300 K, without spin–orbit coupling. The plasma frequency is Drude's, unscreened. All electrons are taken to have one mean free path λ, which isn't calculated. Correlations that make electrons heavier are left out."], "values": {"plasma_frequency_eV": 3.17, "rms_fermi_velocity_1e5_m_per_s": 5.32, "resistivity_times_mean_free_path_1e-16_ohm_m2": 27.0, "lowest_plasma_frequency_eV": 2.51, "highest_plasma_frequency_eV": 3.47, "resistivity_times_mean_free_path_along_best_axis_1e-16_ohm_m2": 22.8, "resistivity_times_mean_free_path_along_worst_axis_1e-16_ohm_m2": 39.7}, "structure": {"cell": {"a": 11.644, "b": 4.304, "c": 8.703, "beta": 98.92}, "sites": [["La", "2a", 0, 0, 0], ["La", "4i", 0.3324, 0, 0.3359], ["Al", "4i", 0.0522, 0, 0.3826], ["Al", "4i", 0.2757, 0, 0.9386], ["Si", "4i", 0.3879, 0, 0.721]], "relaxed_in": "r²SCAN", "starting_structure": "a calculated one from the Alexandria database"}, "ground_state": {"method": "r²SCAN", "program": "dft", "energy_above_hull_meV_per_atom": 10, "magnetic_order": "none"}, "notes_on_the_results": {"notes": ["The plasma frequency is 3.47 eV along b, 3.45 at 15° from [10−1] and 2.51 at 2° from [101], with a root mean square of 3.17. On their own k-mesh, these sums have 0.33 states per eV and atom at the Fermi level.", "The resistivity times λ is 22.8 × 10⁻¹⁶ Ω m² along b, 23.8 at 14° from [10−1] and 39.7 at 2° from [101], with a harmonic mean of 27.0."]}, "run_times": {"this_property": ["r²SCAN single point with band energies, 7 runs (9 atoms, 225 k-points): from 8 s (bands at 112 k-points) to 23 s (bands at 2,023 k-points) on 16 vCPUs (AMD EPYC), summing to 1.7 min.", "BoltzTraP2, band interpolation and Boltzmann transport, 4 runs (9 atoms, 4 bands): from 3 s (112 irreducible k-points) to 17 s (2,023 irreducible k-points) on 4 vCPUs (Intel Xeon), summing to 27 s.", "Together these used 29 vCPU-minutes."]}}